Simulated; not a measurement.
{"property": "capture of carriers at a defect's level", "host": "4H-SiC", "formula": "SiC", "space_group": "P6_3mc", "defect": "As on a site of Si next to B on a site of C", "symbol": "As_Si–B_C", "level": "(+1/0)", "lies_on": "the quasi-cubic site of C and the quasi-cubic site of Si", "series": ["Capture at the levels of As_Si–B_C in 4H-SiC", "Capture at the (+1/0) level of As_Si in 4H-SiC, alone and with a neighbouring defect", "Capture at the (+1/0) level of B_C in 4H-SiC, alone and with a neighbouring defect"], "method": "Every value is calculated by DFT, and not measured, in our plane-wave PAW DFT code. Each is under its method's name: the screened hybrid HSE06; DD-r²SCAN, which is r²SCAN with a share of 1/ε∞ = 0.151 of unscreened exact exchange; the middle-range hybrid HISS; or plain r²SCAN, whose gap is too narrow. The cell has 160 sites, on r²SCAN's lattice, with a shifted 2×2×2 k-mesh and smooth cutoffs centred on 390 eV (HSE06, DD-r²SCAN, HISS and r²SCAN). Each charge's start came from a search of many sites, shapes and spins in r²SCAN and HSE06, on an earlier build. HSE06 relaxed those starts. To find two states that a downhill path joins, one charge's structure is then given the other charge and relaxed. Each method relaxed both states at those spins, and followed each along the line through the minima, with closed shells kept unpolarised. Lower electronic states were searched for at both minima's structures, and not at the other points. The points take a looser SCF tolerance than the default, which moved a test's energy by under 0.2 meV. Where the carrier leaves its orbital on the defect, the difference of the two curves is extended as a straight line. Levels have Kumagai and Oba's correction (Phys. Rev. B 89, 195205), and count from that method's own band edges. The ions beyond the cell are added, as a second vibration that a point charge displaces, to the relaxation energies, Huang–Rhys factors, light, barriers and cross-sections. Cross-sections follow Alkauskas, Yan and Van de Walle (Phys. Rev. B 90, 075202), on each method's anharmonic curves. All take HSE06's electron–phonon coupling with the bands within 26 meV of the edge, uncorrected for the cell's charge, and a point charge's Sommerfeld factor at HSE06's harmonic mean mass. That analysis is by our own code. There is no spin–orbit coupling, dispersion term, vibrational entropy or narrowing of the gap by vibrations.", "lab_check": {"result": "This kind missed most of the marks that were set before it was compared with measurements. Only its levels passed. The figures are HSE06's, mostly for Si, Ge and GaN, and no gate oxide or silicon nitride was checked.", "levels": "Passed in HSE06 and DD-r²SCAN, and missed in the other two. 55 of 57 were found, and missed by 0.13 eV on average (10% of the gap), and by up to 0.67. DD-r²SCAN's missed by 0.13, HISS's by 0.18 and r²SCAN's by 0.28. Differences within a host missed by 0.14 eV, which is 90% of their mean size, though those over 0.2 eV had the right sign in 93% of pairs. The only three in oxides (Ga₂O₃ and ZnO) were all about 0.4 eV too shallow (34 to 71% of their depth). HSE06's gaps of GaN and AlN are 8% too narrow, and the other hybrids' 5 to 16% too wide. Oxides' gaps may be further off.", "relaxation_energies": "Missed. 20 were too large by 0.17 eV on average (53% of the measured mean), as an offset and not a factor, and the other hybrids' were larger still. In GaN about 0.07 eV of that comes from how the measured ones are defined. Changes within a host were good to 28%, and those over 0.1 eV had the right sign in 96% of pairs. Ten phonon energies were 37% too low, largely as they leave out the ions beyond the cell.", "light": "Missed. All 16 energies were too low, by 0.45 eV on average (17%; DD-r²SCAN's missed by 12% and HISS's by 11%) and by up to 1.3 in ZnO, though changes over 0.2 eV within a host all had the right sign. Ten widths in GaN were within 11% on average, but their order was unreliable.", "cross_sections": "Missed badly. 30 of 44 got a value. The 16 that release under three times their relaxation energy were off by a median factor of 10, and by up to 10⁵. The other 14 were off by a median factor of about 6,000, and by up to 10¹⁰ or more, nearly all too low, as were all 7 at attractive centres.", "barriers": "Missed. The cross-sections' own had a value for only 11, which missed by 0.02 eV on average, or as much as their size. Of the 16 classical barriers on the curves, 8 were under 0.1 eV, and the rest were 0.12 to 2.3 eV. So a high barrier or a small cross-section here doesn't show that the real capture is slow."}, "known_error": "A random sample, of 69 levels of 25 defects, was repeated in HSE06 in a cell about twice as large, at one k-point. In gaps over 2 eV the levels moved by 0.3% of the gap on average, the relaxation energies by 1.5% of their mean and the barriers by 5% of theirs. In narrower gaps those were 1.3%, 7% and 27%, the last mostly in a few cases. Cross-sections typically moved under twofold, but at worst by over 10⁵ (in Ge). By the later, fuller set of those repeats, about one in nine distances between the minima, and one in seven Huang–Rhys factors, moved by 10% or more. Searching 26 crossings in all coordinates changed their barriers by about 20% of their mean, and lowered 5 by over 0.1 eV. In a small cell, VASP's HSE06 repeated 172 sums of the two relaxation energies to 0.3% of their mean in the wider gaps, and to 0.5% in the narrower. In one more it ended in another electronic state, and was 55% higher. A barrier that rests on an extended curve is rough. Searching 61 defects again, with three times the random moves, found a lower state at 7 of their 183 stable charges (4%).", "definitions": "Q is the mass-weighted distance along the straight line from the higher charge's minimum (x = 0) to the lower's (x = 1). A charge's relaxation energy is its energy at the other's structure above its own minimum. Its phonon energy is from the cell's curvature along Q about that minimum, and its Huang–Rhys factor counts the phonons in its relaxation. A barrier on the curves is the least classical energy at which the two states meet, with the carrier at its band's edge. Tunnelling or a crossing off the line can make a real activation energy far lower, and a repulsive centre's field adds to it. Marcus's is (released − λ)²/4λ, for the mean relaxation energy λ, where the two are within twofold. A capture is inverted if it releases more than the final charge's relaxation energy. Light's energies are vertical ones, between the level and that band's edge. They're given where they lie in the gap and both charges keep the carrier on the defect, and don't show that it glows. A width is at half height, for a Gaussian. It takes one vibration along the line for all those in the cell, and so is narrower than they would give wherever soft and stiff ones both take part. A cross-section is for direct capture by many phonons alone, into one final structure, and is the coefficient over √(3kT/m), with the density-of-states mass. It leaves out capture through excited or hydrogen-like states, other vibrations, Auger capture and light, so a real one can be far larger. The carrier is taken to be in its band, though many oxides trap holes by themselves. A host's atom between the sites, with an empty site beside it, has sometimes just swung aside by about 1 Å, with its bonds whole. A small v is a vacancy.", "notes_with_values_in_HSE06_unless_they_name_another_method": ["Some of these results are doubtful; see the notes after them."], "band_gap_eV": {"HSE06": 3.14, "DD-r²SCAN": 3.5, "HISS": 3.68, "r²SCAN": 2.61}, "level_above_valence_band_eV": {"HSE06": 0.08, "DD-r²SCAN": 0.23, "HISS": 0.26, "r²SCAN": -0.1}, "distance_between_the_minima_u½Å": {"HSE06": 0.75, "DD-r²SCAN": 0.78, "HISS": 0.86, "r²SCAN": 0.45}, "longest_move_of_an_atom_Å": {"HSE06": 0.06, "DD-r²SCAN": 0.06, "HISS": 0.07, "r²SCAN": 0.04}, "part_of_each_relaxation_energy_from_ions_beyond_the_cell_eV": 0.09, "states": [{"charge": 1, "net_spin_μB": 1, "structure_in_HSE06": "One As lies on a 4-fold site of Si, with 3 C at 1.92 to 1.93 Å and 1 B at 1.94 Å. One B lies on a 4-fold site of C, with 1 As at 1.94 Å and 3 Si at 1.95 to 2.03 Å. Those two atoms are 1.94 Å apart.", "relaxation_energy_eV": {"HSE06": 0.27, "DD-r²SCAN": 0.29, "HISS": 0.38, "r²SCAN": 0.13}, "phonon_energy_meV": {"HSE06": 55, "DD-r²SCAN": 55, "HISS": 59, "r²SCAN": 44}, "Huang_Rhys_factor": {"HSE06": 4.0, "DD-r²SCAN": 4.3, "HISS": 5.7, "r²SCAN": 1.6}}, {"charge": 0, "net_spin_μB": 0, "structure_in_HSE06": "One As lies on a 4-fold site of Si, with 1 B at 1.93 Å and 3 C at 1.93 Å. One B lies on a 4-fold site of C, with 1 As at 1.93 Å and 3 Si at 1.93 Å. Those two atoms are 1.93 Å apart.", "relaxation_energy_eV": {"HSE06": 0.37, "DD-r²SCAN": 0.38, "HISS": 0.49, "r²SCAN": 0.19}, "phonon_energy_meV": {"HSE06": 66, "DD-r²SCAN": 65, "HISS": 69, "r²SCAN": 66}, "Huang_Rhys_factor": {"HSE06": 5.0, "DD-r²SCAN": 5.3, "HISS": 6.5, "r²SCAN": 2.3}}], "electron_capture": {"reaction": "As_Si–B_C(+1) + e⁻ → As_Si–B_C(0)", "centre": "attractive", "energy_released_eV": {"HSE06": 3.06, "DD-r²SCAN": 3.27, "HISS": 3.42, "r²SCAN": 2.71}, "barrier_on_the_curves_eV": {"HSE06": "over 2.5", "DD-r²SCAN": "over 2.5", "HISS": "over 2.5", "r²SCAN": "over 2.5"}, "Marcus's_barrier_eV": {"HSE06": "over 2.5", "DD-r²SCAN": "over 2.5", "HISS": "over 2.5", "r²SCAN": "over 2.5"}, "emitted_light_eV": {"HSE06": 2.69, "DD-r²SCAN": 2.89, "HISS": 2.94, "r²SCAN": 2.51}, "its_width_at_0_K_eV": {"HSE06": 0.41, "DD-r²SCAN": 0.42, "HISS": 0.47, "r²SCAN": 0.34}, "doubts_on_the_cross_section": "In HSE06 the capture releases over three times its relaxation energy, where one vibration gives far too little, and other routes usually take over. An attractive centre often captures much faster through its hydrogen-like states.", "direct_multiphonon_cross_section_at_300_K_cm²": {"HSE06": "under 1e-24", "DD-r²SCAN": "under 1e-24", "HISS": "under 1e-24", "r²SCAN": "under 1e-24"}, "in_HSE06": {"coupling_eV_per_u½Å": 0.0074, "coupling_taken_at": "As_Si–B_C(+1)", "Sommerfeld_factor_at_300_K": 9.5}}, "hole_capture": {"reaction": "As_Si–B_C(0) + h⁺ → As_Si–B_C(+1)", "centre": "neutral", "energy_released_eV": {"HSE06": 0.08, "DD-r²SCAN": 0.23, "HISS": 0.26, "r²SCAN": -0.1}, "barrier_rests_on_an_extended_curve_in": "DD-r²SCAN", "barrier_on_the_curves_eV": {"HSE06": 0.04, "DD-r²SCAN": 0.0, "HISS": 0.01}, "Marcus's_barrier_eV": {"HSE06": 0.04, "DD-r²SCAN": 0.01, "HISS": 0.02, "r²SCAN": 0.1}, "absorbed_light_that_frees_the_carrier_eV": {"HSE06": 0.45, "DD-r²SCAN": 0.61, "HISS": 0.74, "r²SCAN": 0.09}, "doubts_on_the_cross_section": "A value over 2.6e-14 cm² passes what s-wave scattering allows at 300 K, so it only shows that the capture is very fast.", "direct_multiphonon_cross_section_at_300_K_cm²": {"HSE06": 2e-14, "DD-r²SCAN": 7.5e-14, "HISS": 6.4e-14}, "its_range_among_the_hybrids_in_decades": 0.6, "in_HSE06": {"coupling_eV_per_u½Å": 0.18, "coupling_taken_at": "As_Si–B_C(+1)", "Sommerfeld_factor_at_300_K": 1.0, "coefficient_at_300_K_cm³_per_s": 1.9e-07, "cross_section_cm²": {"150 K": 2.9e-14, "450 K": 1.7e-14}, "its_activation_energy_near_300_K_eV": -0.01}}, "agreement_between_methods": {"the_level_lies": {"in the gap's lower half": "HSE06, DD-r²SCAN and HISS", "outside the gap": "r²SCAN"}, "the_lower_barrier_on_the_curves_is": {"the hole's": "HSE06, DD-r²SCAN, HISS and r²SCAN"}, "the_electron's_capture_is": {"inverted": "HSE06, DD-r²SCAN, HISS and r²SCAN"}, "the_hole's_capture_is": {"not inverted": "HSE06, DD-r²SCAN, HISS and r²SCAN"}, "range_of_λ_among_the_hybrids_as_percent_of_its_mean": 32}, "atoms_in_HSE06": {"orbital_that_takes_the_carrier": "By Löwdin's projections at x = 0.5 and one k-point, which can make like atoms differ, it has 25% on B1 (mostly p), 9% on Si3 (mostly p), 6% on C4 (mostly p), 6% on C6 (mostly p), 5% on C5 (mostly p) and 5% on C7 (mostly p), and 15% on the half of the atoms that is furthest from the defect.", "bonds_and_near_distances_that_change_most_Å_from_+1_to_0": ["Si3–B1 2.030 → 1.926", "Si3–C9 1.860 → 1.898", "Si4–C6 1.905 → 1.870", "Si5–C7 1.901 → 1.868", "Si2–B1 1.954 → 1.927", "Si2–C8 1.872 → 1.895"], "columns": "atom | place at x = 0, in Å from the defect's middle | move to x = 1, in Å | moments at x = 0 and 1, in μB | Bader charges likewise", "nearest_atoms": ["As1 | 0.00 0.03 -0.97 | 0.00 0.00 0.04 | 0.03 0.00 | 0.92 0.89", "B1 | 0.00 -0.03 0.97 | -0.01 0.05 0.03 | 0.23 0.00 | -1.56 -1.88", "C1 | 1.57 0.93 -1.60 | 0.00 0.00 0.01 | 0.01 0.00 | -2.38 -2.40", "C2 | -1.58 0.93 -1.60 | 0.00 0.00 0.01 | 0.00 0.00 | -2.38 -2.40", "C3 | 0.00 -1.80 -1.60 | 0.00 0.00 0.01 | 0.02 0.00 | -2.37 -2.40", "Si1 | 1.62 -0.88 1.63 | -0.04 -0.01 -0.02 | 0.04 0.00 | 2.73 2.72", "Si2 | -1.63 -0.87 1.63 | 0.05 -0.02 -0.02 | 0.05 0.00 | 2.72 2.72", "Si3 | -0.01 1.89 1.65 | 0.01 -0.04 -0.04 | 0.12 0.00 | 2.65 2.72", "C4 | -1.55 -2.65 0.95 | -0.01 -0.02 0.00 | 0.05 0.00 | -2.81 -2.86", "C5 | 1.55 -2.65 0.95 | 0.00 -0.01 0.00 | 0.05 0.00 | -2.81 -2.86", "C6 | 1.54 2.68 0.95 | 0.01 0.04 0.01 | 0.05 0.00 | -2.81 -2.86", "C7 | -1.55 2.69 0.95 | 0.00 0.03 0.01 | 0.05 0.00 | -2.82 -2.86", "C8 | -3.13 0.03 0.95 | 0.01 -0.01 0.00 | 0.01 0.00 | -2.86 -2.86", "C9 | 0.00 1.81 3.50 | 0.00 0.01 0.00 | 0.03 0.00 | -2.83 -2.86", "Si4 | 1.54 4.48 1.59 | 0.01 0.00 -0.01 | 0.01 0.00 | 2.85 2.86", "Si5 | -1.54 4.48 1.59 | 0.00 0.00 -0.01 | 0.01 0.00 | 2.85 2.86"]}, "curves_in_HSE06": {"columns": "x | Q in u½Å | the cell's energy in eV above its own minimum, of As_Si–B_C(+1) | of As_Si–B_C(0). Brackets mark a point that the curve leaves out, as one charge's electrons are changing their state there or before it, and a dash one that wasn't obtained.", "points": ["-3.52 | -2.65 | 2.591 | 4.913", "-2.57 | -1.94 | 1.396 | 3.197", "-1.69 | -1.27 | 0.602 | 1.877", "-0.84 | -0.63 | 0.147 | 0.908", "0.00 | 0.00 | 0.000 | 0.279", "0.25 | 0.19 | 0.012 | 0.159", "0.50 | 0.38 | 0.049 | 0.071", "0.75 | 0.56 | 0.108 | 0.018", "1.00 | 0.75 | (0.180) | 0.000", "1.70 | 1.28 | (0.387) | 0.147", "2.40 | 1.81 | – | 0.614", "3.09 | 2.33 | – | 1.416", "3.79 | 2.86 | – | 2.619"]}, "host_crystal": {"primitive_cell_Å": ["3.0779 0.0000 0.0000", "-1.5390 2.6655 0.0000", "0.0000 0.0000 10.0772"], "supercell_matrix": [[0, 4, 0], [2, -1, -1], [-5, -2, 0]], "nearest_image_Å": 12.3, "means_over_directions_in_r²SCAN": {"optical_permittivity": 6.64, "static_permittivity": 10.0, "mean_longitudinal_optical_phonon_meV": 121}, "masses_of_one_band_and_valley_in_HSE06": {"electron": {"density_of_states": 0.35, "harmonic_mean": 0.34}, "hole": {"density_of_states": 1.6, "harmonic_mean": 0.68}}}, "notes_on_the_results": {"notes_with_values_in_HSE06_unless_they_name_another_method": ["In HSE06 and DD-r²SCAN the carrier changes its orbital on the defect between the minima. The curves keep to one orbital, so barriers beyond that change are less sure.", "In r²SCAN the level lies outside the gap, so one of the two charges would give up its carrier to a band."]}, "run_times": ["HSE06 relaxation and search for lower electronic states in our DFT code, 3 runs (160 atoms): 25 to 37 s each on one H100.", "HSE06 in our DFT code: both charges' relaxations, the points of both curves, and the searches for lower electronic states (160 atoms): 179 s on one H100.", "HSE06 relaxation of the perfect supercell, and band edges in the primitive cell, in our DFT code (160 atoms): 12 s on one H200.", "HSE06 electron–phonon couplings with the band edges in our DFT code (160 atoms): 70 s on one H100.", "DD-r²SCAN in our DFT code: both charges' relaxations, the points of both curves, and the searches for lower electronic states (160 atoms): 258 s on one H100.", "DD-r²SCAN relaxation of the perfect supercell, and band edges in the primitive cell, in our DFT code (160 atoms): 15 s on one H100.", "HISS in our DFT code: both charges' relaxations, the points of both curves, and the searches for lower electronic states (160 atoms): 300 s on one H100.", "HISS relaxation of the perfect supercell, and band edges in the primitive cell, in our DFT code (160 atoms): 33 s on one H200.", "r²SCAN in our DFT code: both charges' relaxations, the points of both curves, and the searches for lower electronic states (160 atoms): 982 s on 32 vCPUs (AMD EPYC 9755).", "r²SCAN relaxation of the perfect supercell, and band edges in the primitive cell, in our DFT code (160 atoms): 17 s on 32 vCPUs (AMD EPYC)."]}